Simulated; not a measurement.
{"series": "O crossing amorphous mononitrides", "what_changes": "the metal", "about": "These values are gathered from the members' own records, and the series may have further members that aren't given here. A pair of members is compared in the methods that have both. The methods disagree on it if two put it in opposite orders, each by more than any stated margin, and it's otherwise too close to tell if one is within that margin. Signs are counted likewise. A percentage is null where the mean size is within the margin. Agreement between methods doesn't show that they're right.", "quantities": [{"quantity": "the solution energy at a cell's lowest site, from the element's gas (or diamond, or α-boron), in eV", "methods_and_checks": [{"for": ["amorphous TiN", "amorphous NbN", "amorphous MoN", "amorphous WN"], "about": "Plane-wave PAW DFT in VASP 6.6.1, as means over periodic cells of 100 to 120 atoms that learned potentials quenched. The learned potential PET-MAD-S 1.6 mapped the guest's sites and hops. r²SCAN chose among them, and relaxed the lowest site and the highest saddle. PBEsol and RPBE are single points on those structures, scaled to their own volumes of the host, and may themselves prefer others. No value includes vibrations, and the search can miss a lower site or chain. Between the cells of one glass, the activation energy of diffusion has a standard deviation of about 15%. The solution energy's is 0.06 eV for H in alloys and 0.2 eV in nitrides and carbides (of a typical 0.4 eV), 0.2 to 0.3 eV for N, O and F (about 10%), 0.3 to 0.4 eV for B, C and Cl (35 to 50%), and 0.2, 0.45 and 0.7 eV for He, S and Ar (about 20%). Br's is 0.7 eV, as large as its typical value. A smaller difference between two hosts may be chance. This sort of case hasn't been checked against measurements. For H in metallic glasses, the same calculation mostly gave barriers that were too high, by 30 to 80%, and too low a D."}, {"for": ["amorphous VN"], "about": "Plane-wave PAW DFT in VASP 6.6.1, as means over periodic cells of 100 to 120 atoms that learned potentials quenched. The learned potential PET-MAD-S 1.6 mapped the guest's sites and hops. PBEsol chose among them, and relaxed the lowest site and the highest saddle. r²SCAN and RPBE are single points on those structures, scaled to their own volumes of the host, and may themselves prefer others. r²SCAN overstates this host's moments. No value includes vibrations, and the search can miss a lower site or chain. Between the cells of one glass, the activation energy of diffusion has a standard deviation of about 15%. The solution energy's is 0.06 eV for H in alloys and 0.2 eV in nitrides and carbides (of a typical 0.4 eV), 0.2 to 0.3 eV for N, O and F (about 10%), 0.3 to 0.4 eV for B, C and Cl (35 to 50%), and 0.2, 0.45 and 0.7 eV for He, S and Ar (about 20%). Br's is 0.7 eV, as large as its typical value. A smaller difference between two hosts may be chance. This sort of case hasn't been checked against measurements. For H in metallic glasses, the same calculation mostly gave barriers that were too high, by 30 to 80%, and too low a D."}], "members": [{"member": "amorphous TiN", "note": "The mean activation energies are over only 1 of the 2 cells. Its record lists doubts.", "r²SCAN": -5.24, "PBEsol": -4.89, "RPBE": -4.38}, {"member": "amorphous VN", "note": "The mean activation energies are over only 2 of the 3 cells. Its record lists doubts.", "PBEsol": -3.34, "r²SCAN": -3.53, "RPBE": -2.73}, {"member": "amorphous NbN", "note": "Its record lists doubts.", "r²SCAN": -4.21, "PBEsol": -3.96, "RPBE": -3.36}, {"member": "amorphous MoN", "note": "The mean activation energies are over only 1 of the 3 cells. Its record lists doubts.", "r²SCAN": -3.12, "PBEsol": -3.1, "RPBE": -2.39}, {"member": "amorphous WN", "note": "The mean activation energies are over only 1 of the 3 cells. Its record lists doubts.", "r²SCAN": -2.85, "PBEsol": -2.77, "RPBE": -2.19}], "agreement": {"margin": 0.05, "all methods": {"on_each_member's_sign": {"agree": 5, "disagree": 0}, "on_each_pair's_order": {"agree": 10, "disagree": 0}}, "PBEsol against r²SCAN": {"on_each_member's_sign": {"agree": 5, "disagree": 0}, "on_each_pair's_order": {"agree": 10, "disagree": 0}, "mean_difference": 0.178, "mean_absolute_difference_as_percent_of_the_mean_size": 4.7, "mean_absolute_difference_in_changes_between_members_as_percent_of_their_mean_size": 14.1}, "RPBE against r²SCAN": {"on_each_member's_sign": {"agree": 5, "disagree": 0}, "on_each_pair's_order": {"agree": 10, "disagree": 0}, "mean_difference": 0.78, "mean_absolute_difference_as_percent_of_the_mean_size": 20.6, "mean_absolute_difference_in_changes_between_members_as_percent_of_their_mean_size": 8.9}}}, {"quantity": "the activation energy of permeation: the highest saddle on the lowest endless chain, from the element's gas (or diamond, or α-boron), in eV", "methods_and_checks": [{"for": ["amorphous TiN", "amorphous NbN", "amorphous MoN", "amorphous WN"], "about": "Plane-wave PAW DFT in VASP 6.6.1, as means over periodic cells of 100 to 120 atoms that learned potentials quenched. The learned potential PET-MAD-S 1.6 mapped the guest's sites and hops. r²SCAN chose among them, and relaxed the lowest site and the highest saddle. PBEsol and RPBE are single points on those structures, scaled to their own volumes of the host, and may themselves prefer others. No value includes vibrations, and the search can miss a lower site or chain. Between the cells of one glass, the activation energy of diffusion has a standard deviation of about 15%. The solution energy's is 0.06 eV for H in alloys and 0.2 eV in nitrides and carbides (of a typical 0.4 eV), 0.2 to 0.3 eV for N, O and F (about 10%), 0.3 to 0.4 eV for B, C and Cl (35 to 50%), and 0.2, 0.45 and 0.7 eV for He, S and Ar (about 20%). Br's is 0.7 eV, as large as its typical value. A smaller difference between two hosts may be chance. This sort of case hasn't been checked against measurements. For H in metallic glasses, the same calculation mostly gave barriers that were too high, by 30 to 80%, and too low a D."}, {"for": ["amorphous VN"], "about": "Plane-wave PAW DFT in VASP 6.6.1, as means over periodic cells of 100 to 120 atoms that learned potentials quenched. The learned potential PET-MAD-S 1.6 mapped the guest's sites and hops. PBEsol chose among them, and relaxed the lowest site and the highest saddle. r²SCAN and RPBE are single points on those structures, scaled to their own volumes of the host, and may themselves prefer others. r²SCAN overstates this host's moments. No value includes vibrations, and the search can miss a lower site or chain. Between the cells of one glass, the activation energy of diffusion has a standard deviation of about 15%. The solution energy's is 0.06 eV for H in alloys and 0.2 eV in nitrides and carbides (of a typical 0.4 eV), 0.2 to 0.3 eV for N, O and F (about 10%), 0.3 to 0.4 eV for B, C and Cl (35 to 50%), and 0.2, 0.45 and 0.7 eV for He, S and Ar (about 20%). Br's is 0.7 eV, as large as its typical value. A smaller difference between two hosts may be chance. This sort of case hasn't been checked against measurements. For H in metallic glasses, the same calculation mostly gave barriers that were too high, by 30 to 80%, and too low a D."}], "members": [{"member": "amorphous TiN", "note": "The mean activation energies are over only 1 of the 2 cells. Its record lists doubts.", "r²SCAN": -1.64, "PBEsol": -1.41, "RPBE": -0.96}, {"member": "amorphous VN", "note": "The mean activation energies are over only 2 of the 3 cells. Its record lists doubts.", "PBEsol": -0.74, "r²SCAN": -0.74, "RPBE": -0.31}, {"member": "amorphous NbN", "note": "Its record lists doubts.", "r²SCAN": -1.46, "RPBE": -0.83}, {"member": "amorphous MoN", "note": "The mean activation energies are over only 1 of the 3 cells. Its record lists doubts.", "r²SCAN": -0.56, "PBEsol": -0.67, "RPBE": -0.16}, {"member": "amorphous WN", "note": "The mean activation energies are over only 1 of the 3 cells. Its record lists doubts.", "r²SCAN": -0.03, "PBEsol": -0.21, "RPBE": 0.3}]}, {"quantity": "the activation energy of diffusion: the highest saddle on the lowest endless chain, over the lowest site, in eV", "methods_and_checks": [{"for": ["amorphous TiN", "amorphous NbN", "amorphous MoN", "amorphous WN"], "about": "Plane-wave PAW DFT in VASP 6.6.1, as means over periodic cells of 100 to 120 atoms that learned potentials quenched. The learned potential PET-MAD-S 1.6 mapped the guest's sites and hops. r²SCAN chose among them, and relaxed the lowest site and the highest saddle. PBEsol and RPBE are single points on those structures, scaled to their own volumes of the host, and may themselves prefer others. No value includes vibrations, and the search can miss a lower site or chain. Between the cells of one glass, the activation energy of diffusion has a standard deviation of about 15%. The solution energy's is 0.06 eV for H in alloys and 0.2 eV in nitrides and carbides (of a typical 0.4 eV), 0.2 to 0.3 eV for N, O and F (about 10%), 0.3 to 0.4 eV for B, C and Cl (35 to 50%), and 0.2, 0.45 and 0.7 eV for He, S and Ar (about 20%). Br's is 0.7 eV, as large as its typical value. A smaller difference between two hosts may be chance. This sort of case hasn't been checked against measurements. For H in metallic glasses, the same calculation mostly gave barriers that were too high, by 30 to 80%, and too low a D."}, {"for": ["amorphous VN"], "about": "Plane-wave PAW DFT in VASP 6.6.1, as means over periodic cells of 100 to 120 atoms that learned potentials quenched. The learned potential PET-MAD-S 1.6 mapped the guest's sites and hops. PBEsol chose among them, and relaxed the lowest site and the highest saddle. r²SCAN and RPBE are single points on those structures, scaled to their own volumes of the host, and may themselves prefer others. r²SCAN overstates this host's moments. No value includes vibrations, and the search can miss a lower site or chain. Between the cells of one glass, the activation energy of diffusion has a standard deviation of about 15%. The solution energy's is 0.06 eV for H in alloys and 0.2 eV in nitrides and carbides (of a typical 0.4 eV), 0.2 to 0.3 eV for N, O and F (about 10%), 0.3 to 0.4 eV for B, C and Cl (35 to 50%), and 0.2, 0.45 and 0.7 eV for He, S and Ar (about 20%). Br's is 0.7 eV, as large as its typical value. A smaller difference between two hosts may be chance. This sort of case hasn't been checked against measurements. For H in metallic glasses, the same calculation mostly gave barriers that were too high, by 30 to 80%, and too low a D."}], "members": [{"member": "amorphous TiN", "note": "The mean activation energies are over only 1 of the 2 cells. Its record lists doubts.", "r²SCAN": 3.47, "PBEsol": 3.39, "RPBE": 3.32}, {"member": "amorphous VN", "note": "The mean activation energies are over only 2 of the 3 cells. Its record lists doubts.", "PBEsol": 2.77, "r²SCAN": 2.95, "RPBE": 2.59}, {"member": "amorphous NbN", "note": "Its record lists doubts.", "r²SCAN": 2.76, "PBEsol": 2.83, "RPBE": 2.53}, {"member": "amorphous MoN", "note": "The mean activation energies are over only 1 of the 3 cells. Its record lists doubts.", "r²SCAN": 2.6, "PBEsol": 2.46, "RPBE": 2.23}, {"member": "amorphous WN", "note": "The mean activation energies are over only 1 of the 3 cells. Its record lists doubts.", "r²SCAN": 2.64, "PBEsol": 2.43, "RPBE": 2.35}], "agreement": {"margin": 0.05, "all methods": {"on_each_member's_sign": {"agree": 5, "disagree": 0}, "on_each_pair's_order": {"agree": 8, "disagree": 1, "too_close_to_tell": 1}}, "PBEsol against r²SCAN": {"on_each_member's_sign": {"agree": 5, "disagree": 0}, "on_each_pair's_order": {"agree": 8, "disagree": 1, "too_close_to_tell": 1}, "mean_difference": -0.108, "mean_absolute_difference_as_percent_of_the_mean_size": 4.7, "mean_absolute_difference_in_changes_between_members_as_percent_of_their_mean_size": 32.2}, "RPBE against r²SCAN": {"on_each_member's_sign": {"agree": 5, "disagree": 0}, "on_each_pair's_order": {"agree": 9, "disagree": 0, "too_close_to_tell": 1}, "mean_difference": -0.28, "mean_absolute_difference_as_percent_of_the_mean_size": 9.7, "mean_absolute_difference_in_changes_between_members_as_percent_of_their_mean_size": 27.8}}}]}